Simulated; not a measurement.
{"formula": "Mg6Si2N", "space_group": "Fm-3m", "property": "optical response and colour of a metal", "method": {"name": "r²SCAN", "program": "dft", "known_error": "In our tests on 21 metals, its reflectance near 633 nm missed the measured one by 4 percentage points in the median, but by 19 to 28 in copper, TiN and AuAl₂, and in an earlier test by 38 in VN."}, "notes": ["The spectrum is that of independent particles, without local fields or spin–orbit coupling. The free electrons' damping isn't calculated, but taken as 0.1 eV. The transitions between bands are smeared by 0.1 eV, and their lifetimes, which would smooth peaks and dips, are left out.", "A reflectance is a flat surface's at normal incidence, and the colour is that of its mirror reflection in daylight. They and ε are means over polarisations. The film is free-standing and has that mean ε, and the sunlight is AM1.5G. The sphere is far smaller than the wavelength, and a value for a range is a mean over photon energy.", "The lowest plasmon is taken as the first energy at which ε₁ rises through zero with an ε₂ under 2, or under 5 if that zero is sharp. The strongest peak of energy loss can lie far higher."], "values": {"unscreened_plasma_energy_of_free_electrons_eV": 3.37, "lowest_plasmon_eV": 1.01, "interband_onset_eV": null, "width_of_clear_window_above_plasmon_eV": 0.0, "reflectance_percent": {"450 nm": 61, "550 nm": 54, "633 nm": 57, "650 nm": 55}, "permittivity_at_633_nm": {"ε1": 22, "ε2": 32}, "interband_ε2": {"0.5 eV": 29, "0.75 eV": 7.6, "1 eV": 2.8, "1.25 eV": 1.7, "1.5 eV": 9.9, "2 eV": 33, "3 eV": 21, "5 eV": 5.6}, "colour_CIELAB": {"L*": 80, "a*": 3, "b*": -5, "C*": 5}, "sunlight_absorbed_by_an_opaque_piece_percent": 48, "daylight_through_a_10_nm_film_percent": 14, "absorption_of_a_small_sphere_in_water_um2_per_um3": {"400 to 700 nm": 8.5, "700 to 1350 nm": 4.7}, "mean_interband_ε2_from_800_to_2500_nm": 6.9}, "structure": {"cell": {"a": 8.46}, "sites": [["Mg", "24e", 0.2465, 0, 0], ["Si", "8c", 0.25, 0.25, 0.25], ["N", "4a", 0, 0, 0]], "relaxed_in": "r²SCAN", "starting_structure": "a guess, made by putting other elements into a known structure and scaling its cell"}, "ground_state": {"method": "r²SCAN", "program": "dft", "energy_above_hull_meV_per_atom": 128, "magnetic_order": "none"}, "notes_on_the_results": {"notes": ["With the transitions between bands, the lowest plasmon lies at 1.01 eV, where the mean ε₁ rises through zero and ε₂, with the free electrons' part, is 3.9. With such a loss a zero counts only if its width is under a fifth of its energy, and this one's width is 0.14 eV, which depends on the assumed damping.", "Up to 8 eV, the mean ε₂ of the transitions between bands has a local peak of 33 at 2.0 eV. It is already over 1 at 0.3 eV, the lowest energy that is looked at, so no onset is given. It is over 1 at the plasmon, so no clear window, in which it would stay under 1, opens there.", "Between 0.5 and 5 eV, a small sphere of it in water absorbs with its most prominent peak at 0.96 eV, where its cross-section for each volume is 22 μm² per μm³ and ε is −2.6 + 4.5i. By 5 eV that cross-section has risen further, to 68. The sphere's plasmon needs ε₁ near −3.5 and a small ε₂."]}, "run_times": {"this_property": ["r²SCAN single point with independent-particle optics (9 atoms, 432 k-points, 46 empty bands): 63 s on 4 vCPUs (AMD EPYC)."]}}